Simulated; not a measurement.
{"property": "capture of carriers at a defect's level", "host": "bixbyite In₂O₃", "formula": "In2O3", "space_group": "Ia-3", "defect": "an interstitial O", "symbol": "O_i", "level": "(-1/-2)", "series": ["Capture at the levels of O_i in bixbyite In₂O₃", "Capture at the (-1/-2) level of O_i in bixbyite In₂O₃, alone and with a neighbouring defect", "Capture at the (-1/-2) level of interstitials in bixbyite In₂O₃", "Capture at the (-1/-2) level of interstitial O, in several hosts"], "method": "Every value is calculated by DFT, and not measured, in our plane-wave PAW DFT code. Each is under its method's name: the screened hybrid HSE06; DD-r²SCAN, which is r²SCAN with a share of 1/ε∞ = 0.232 of unscreened exact exchange; the middle-range hybrid HISS; or plain r²SCAN, whose gap is too narrow. The cell has 160 sites, on r²SCAN's lattice, with one mean-value k-point and smooth cutoffs centred on 510 eV (HSE06 and HISS) and 540 eV (DD-r²SCAN and r²SCAN). Each charge's start came from a search of many sites, shapes and spins in r²SCAN and HSE06, on an earlier build. HSE06 relaxed those starts. To find two states that a downhill path joins, one charge's structure is then given the other charge and relaxed. Each method relaxed both states at those spins, and followed each along the line through the minima, with closed shells kept unpolarised. Lower electronic states were searched for at both minima's structures, and not at the other points. The points take a looser SCF tolerance than the default, which moved a test's energy by under 0.2 meV. Where the carrier leaves its orbital on the defect, the difference of the two curves is extended as a straight line. Levels have Kumagai and Oba's correction (Phys. Rev. B 89, 195205), and count from that method's own band edges. The ions beyond the cell are added, as a second vibration that a point charge displaces, to the relaxation energies, Huang–Rhys factors, light, barriers and cross-sections. Cross-sections follow Alkauskas, Yan and Van de Walle (Phys. Rev. B 90, 075202), on each method's anharmonic curves. All take HSE06's electron–phonon coupling with the bands within 26 meV of the edge, uncorrected for the cell's charge, and a point charge's Sommerfeld factor at HSE06's harmonic mean mass. That analysis is by our own code. There is no spin–orbit coupling, dispersion term, vibrational entropy or narrowing of the gap by vibrations.", "lab_check": {"result": "This kind missed most of the marks that were set before it was compared with measurements. Only its levels passed. The figures are HSE06's, mostly for Si, Ge and GaN, and no gate oxide or silicon nitride was checked.", "levels": "Passed in HSE06 and DD-r²SCAN, and missed in the other two. 55 of 57 were found, and missed by 0.13 eV on average (10% of the gap), and by up to 0.67. DD-r²SCAN's missed by 0.13, HISS's by 0.18 and r²SCAN's by 0.28. Differences within a host missed by 0.14 eV, which is 90% of their mean size, though those over 0.2 eV had the right sign in 93% of pairs. The only three in oxides (Ga₂O₃ and ZnO) were all about 0.4 eV too shallow (34 to 71% of their depth). HSE06's gaps of GaN and AlN are 8% too narrow, and the other hybrids' 5 to 16% too wide. Oxides' gaps may be further off.", "relaxation_energies": "Missed. 20 were too large by 0.17 eV on average (53% of the measured mean), as an offset and not a factor, and the other hybrids' were larger still. In GaN about 0.07 eV of that comes from how the measured ones are defined. Changes within a host were good to 28%, and those over 0.1 eV had the right sign in 96% of pairs. Ten phonon energies were 37% too low, largely as they leave out the ions beyond the cell.", "light": "Missed. All 16 energies were too low, by 0.45 eV on average (17%; DD-r²SCAN's missed by 12% and HISS's by 11%) and by up to 1.3 in ZnO, though changes over 0.2 eV within a host all had the right sign. Ten widths in GaN were within 11% on average, but their order was unreliable.", "cross_sections": "Missed badly. 30 of 44 got a value. The 16 that release under three times their relaxation energy were off by a median factor of 10, and by up to 10⁵. The other 14 were off by a median factor of about 6,000, and by up to 10¹⁰ or more, nearly all too low, as were all 7 at attractive centres.", "barriers": "Missed. The cross-sections' own had a value for only 11, which missed by 0.02 eV on average, or as much as their size. Of the 16 classical barriers on the curves, 8 were under 0.1 eV, and the rest were 0.12 to 2.3 eV. So a high barrier or a small cross-section here doesn't show that the real capture is slow."}, "known_error": "A random sample, of 69 levels of 25 defects, was repeated in HSE06 in a cell about twice as large, at one k-point. In gaps over 2 eV the levels moved by 0.3% of the gap on average, the relaxation energies by 1.5% of their mean and the barriers by 5% of theirs. In narrower gaps those were 1.3%, 7% and 27%, the last mostly in a few cases. Cross-sections typically moved under twofold, but at worst by over 10⁵ (in Ge). By the later, fuller set of those repeats, about one in nine distances between the minima, and one in seven Huang–Rhys factors, moved by 10% or more. Searching 26 crossings in all coordinates changed their barriers by about 20% of their mean, and lowered 5 by over 0.1 eV. In a small cell, VASP's HSE06 repeated 172 sums of the two relaxation energies to 0.3% of their mean in the wider gaps, and to 0.5% in the narrower. In one more it ended in another electronic state, and was 55% higher. A barrier that rests on an extended curve is rough. Searching 61 defects again, with three times the random moves, found a lower state at 7 of their 183 stable charges (4%).", "definitions": "Q is the mass-weighted distance along the straight line from the higher charge's minimum (x = 0) to the lower's (x = 1). A charge's relaxation energy is its energy at the other's structure above its own minimum. Its phonon energy is from the cell's curvature along Q about that minimum, and its Huang–Rhys factor counts the phonons in its relaxation. A barrier on the curves is the least classical energy at which the two states meet, with the carrier at its band's edge. Tunnelling or a crossing off the line can make a real activation energy far lower, and a repulsive centre's field adds to it. Marcus's is (released − λ)²/4λ, for the mean relaxation energy λ, where the two are within twofold. A capture is inverted if it releases more than the final charge's relaxation energy. Light's energies are vertical ones, between the level and that band's edge. They're given where they lie in the gap and both charges keep the carrier on the defect, and don't show that it glows. A width is at half height, for a Gaussian. It takes one vibration along the line for all those in the cell, and so is narrower than they would give wherever soft and stiff ones both take part. A cross-section is for direct capture by many phonons alone, into one final structure, and is the coefficient over √(3kT/m), with the density-of-states mass. It leaves out capture through excited or hydrogen-like states, other vibrations, Auger capture and light, so a real one can be far larger. The carrier is taken to be in its band, though many oxides trap holes by themselves. A host's atom between the sites, with an empty site beside it, has sometimes just swung aside by about 1 Å, with its bonds whole. A small v is a vacancy.", "notes_with_values_in_HSE06_unless_they_name_another_method": ["In this host HSE06 traps a hole with no defect, about 0.12 eV from its band's edge. So a defect binds one only by as much as its level is deeper than that."], "band_gap_eV": {"HSE06": 2.6, "DD-r²SCAN": 3.52, "HISS": 3.55, "r²SCAN": 1.67}, "level_above_valence_band_eV": {"HSE06": 2.03, "DD-r²SCAN": 2.56, "HISS": 2.45, "r²SCAN": 1.44}, "distance_between_the_minima_u½Å": {"HSE06": 3.5, "DD-r²SCAN": 3.55, "HISS": 3.74, "r²SCAN": 3.11}, "longest_move_of_an_atom_Å": {"HSE06": 0.25, "DD-r²SCAN": 0.23, "HISS": 0.25, "r²SCAN": 0.2}, "part_of_each_relaxation_energy_from_ions_beyond_the_cell_eV": 0.22, "states": [{"charge": -1, "net_spin_μB": 1, "structure_in_HSE06": "One O lies between the sites, with 4 In at 2.15 to 2.44 Å and 6 O at 2.22 to 2.68 Å.", "relaxation_energy_eV": {"HSE06": 1.07, "DD-r²SCAN": 1.2, "HISS": 1.33, "r²SCAN": 0.77}, "phonon_energy_meV": {"HSE06": 26, "DD-r²SCAN": 27, "HISS": 27, "r²SCAN": 25}, "Huang_Rhys_factor": {"HSE06": 36.0, "DD-r²SCAN": 40.0, "HISS": 44.0, "r²SCAN": 26.0}}, {"charge": -2, "net_spin_μB": 0, "structure_in_HSE06": "One O lies between the sites, with 4 In at 2.13 to 2.21 Å and 6 O at 2.56 to 2.61 Å.", "relaxation_energy_eV": {"HSE06": 1.49, "DD-r²SCAN": 1.56, "HISS": 1.7, "r²SCAN": 1.18}, "phonon_energy_meV": {"HSE06": 31, "DD-r²SCAN": 31, "HISS": 31, "r²SCAN": 30}, "Huang_Rhys_factor": {"HSE06": 44.0, "DD-r²SCAN": 46.0, "HISS": 50.0, "r²SCAN": 35.0}}], "electron_capture": {"reaction": "O_i(-1) + e⁻ → O_i(-2)", "centre": "repulsive", "energy_released_eV": {"HSE06": 0.57, "DD-r²SCAN": 0.96, "HISS": 1.09, "r²SCAN": 0.23}, "barrier_on_the_curves_eV": {"DD-r²SCAN": 0.05, "HISS": 0.05}, "Marcus's_barrier_eV": {"HSE06": 0.1, "DD-r²SCAN": 0.03, "HISS": 0.03, "r²SCAN": 0.14}, "absorbed_light_that_frees_the_carrier_eV": {"HSE06": 1.65, "DD-r²SCAN": 2.16, "HISS": 2.42, "r²SCAN": 1.0}, "direct_multiphonon_cross_section_at_300_K_cm²": {"HSE06": 2.1e-19, "DD-r²SCAN": 3.6e-18, "HISS": 4.3e-18, "r²SCAN": 3.1e-20}, "its_range_among_the_hybrids_in_decades": 1.3, "in_HSE06": {"coupling_eV_per_u½Å": 0.0083, "coupling_taken_at": "O_i(-2)", "Sommerfeld_factor_at_300_K": 0.035, "coefficient_at_300_K_cm³_per_s": 5.3e-12, "cross_section_cm²": {"150 K": 6.8e-21, "450 K": 9.3e-19}, "its_activation_energy_near_300_K_eV": 0.11}}, "hole_capture": {"reaction": "O_i(-2) + h⁺ → O_i(-1)", "centre": "attractive", "energy_released_eV": {"HSE06": 2.03, "DD-r²SCAN": 2.56, "HISS": 2.45, "r²SCAN": 1.44}, "barrier_rests_on_an_extended_curve_in": "HSE06, DD-r²SCAN, HISS and r²SCAN", "Marcus's_barrier_eV": {"HSE06": 0.11, "DD-r²SCAN": 0.25, "HISS": 0.15, "r²SCAN": 0.06}, "emitted_light_eV": {"HSE06": 0.96, "DD-r²SCAN": 1.36, "HISS": 1.13, "r²SCAN": 0.67}, "its_width_at_0_K_eV": {"HSE06": 0.4, "DD-r²SCAN": 0.43, "HISS": 0.45, "r²SCAN": 0.35}, "doubts_on_the_cross_section": "An attractive centre often captures much faster through its hydrogen-like states.", "direct_multiphonon_cross_section_at_300_K_cm²": {"HSE06": 1.1e-16, "DD-r²SCAN": 4.6e-19, "HISS": 5.4e-17, "r²SCAN": 1.7e-15}, "its_range_among_the_hybrids_in_decades": 2.4, "in_HSE06": {"coupling_eV_per_u½Å": 0.0092, "coupling_taken_at": "O_i(-1)", "Sommerfeld_factor_at_300_K": 65.0, "coefficient_at_300_K_cm³_per_s": 6e-10, "cross_section_cm²": {"150 K": 4.3e-17, "450 K": 3.6e-16}, "its_activation_energy_near_300_K_eV": 0.06}}, "agreement_between_methods": {"the_level_lies": {"in the gap's upper half": "HSE06, DD-r²SCAN, HISS and r²SCAN"}, "the_lower_barrier_on_the_curves_is": {"the electron's": "HSE06, DD-r²SCAN, HISS and r²SCAN"}, "the_electron's_capture_is": {"not inverted": "HSE06, DD-r²SCAN, HISS and r²SCAN"}, "the_hole's_capture_is": {"inverted": "HSE06, DD-r²SCAN, HISS and r²SCAN"}, "range_of_λ_among_the_hybrids_as_percent_of_its_mean": 17}, "atoms_in_HSE06": {"orbital_that_takes_the_carrier": "By Löwdin's projections at x = 0.5 and one k-point, which can make like atoms differ, it has 53% on O1 (mostly p), 22% on O2 (mostly p) and 6% on O7 (mostly p), and 1% on the half of the atoms that is furthest from the defect.", "bonds_and_near_distances_that_change_most_Å_from_-1_to_-2": ["O1–O2 2.22 → 2.56", "In3–O1 2.390 → 2.132", "O1–In4 2.435 → 2.207", "In1–O9 2.243 → 2.401", "In2–O8 2.278 → 2.401", "In3–O10 2.298 → 2.401", "In1–O2 2.431 → 2.344"], "columns": "atom | place at x = 0, in Å from the defect's middle | move to x = 1, in Å | moments at x = 0 and 1, in μB | Bader charges likewise", "nearest_atoms": ["O1 | 0.00 0.00 0.00 | -0.25 0.01 -0.02 | 0.62 0.00 | -0.93 -1.30", "In1 | 1.13 1.44 -1.13 | -0.02 -0.12 0.11 | 0.00 0.00 | 2.00 2.00", "In2 | 0.78 -1.45 1.40 | -0.03 0.10 -0.10 | 0.00 0.00 | 2.00 2.00", "O2 | 2.14 0.05 0.59 | 0.09 -0.01 0.00 | 0.25 0.00 | -1.18 -1.31", "In3 | -1.59 -1.05 -1.44 | 0.03 0.07 0.07 | 0.01 0.00 | 1.99 2.00", "In4 | -1.53 1.35 1.33 | 0.00 -0.07 -0.07 | 0.00 0.00 | 2.00 1.99", "O3 | -0.35 0.57 -2.44 | 0.07 0.05 -0.06 | 0.02 0.00 | -1.30 -1.31", "O4 | -0.85 -2.42 0.04 | -0.02 -0.06 -0.02 | 0.01 0.00 | -1.30 -1.31", "O5 | -0.23 0.07 2.58 | 0.01 0.01 0.02 | 0.00 0.00 | -1.31 -1.31", "O6 | -0.34 2.59 -0.05 | 0.01 0.03 0.00 | 0.00 0.00 | -1.31 -1.31", "O7 | -2.68 0.01 0.06 | -0.18 -0.04 0.00 | 0.04 0.00 | -1.29 -1.31", "O8 | 2.41 -2.23 2.78 | 0.01 0.01 0.00 | 0.00 0.00 | -1.31 -1.31", "O9 | 1.97 2.80 -2.70 | 0.01 0.00 0.01 | 0.00 0.00 | -1.31 -1.31", "O10 | -3.03 -2.66 -2.25 | -0.02 -0.01 0.00 | 0.00 0.00 | -1.31 -1.31"]}, "curves_in_HSE06": {"columns": "x | Q in u½Å | the cell's energy in eV above its own minimum, of O_i(-1) | of O_i(-2). Brackets mark a point that the curve leaves out, as one charge's electrons are changing their state there or before it, and a dash one that wasn't obtained.", "points": ["-1.48 | -5.17 | 2.003 | –", "-1.11 | -3.89 | 1.419 | –", "-0.76 | -2.64 | 0.621 | (3.063)", "-0.39 | -1.35 | 0.155 | (2.282)", "0.00 | 0.00 | 0.000 | 1.263", "0.25 | 0.87 | 0.059 | 0.723", "0.50 | 1.75 | 0.229 | 0.328", "0.75 | 2.62 | 0.498 | 0.084", "1.00 | 3.50 | 0.850 | 0.000", "1.33 | 4.63 | (1.334) | 0.151", "1.64 | 5.74 | – | 0.617", "1.95 | 6.83 | – | 1.421", "2.26 | 7.91 | – | 2.626"]}, "host_crystal": {"primitive_cell_Å": ["5.0785 5.0785 5.0785", "5.0785 -5.0785 -5.0785", "-5.0785 5.0785 -5.0785"], "supercell_matrix": [[-1, 1, 0], [-1, -1, -2], [-1, -2, -1]], "nearest_image_Å": 14.4, "means_over_directions_in_r²SCAN": {"optical_permittivity": 4.31, "static_permittivity": 10.5, "mean_longitudinal_optical_phonon_meV": 70}, "masses_of_one_band_and_valley_in_HSE06": {"electron": {"density_of_states": 0.22, "harmonic_mean": 0.22}, "hole": {"density_of_states": 5.0, "harmonic_mean": 4.4}}}, "notes_on_the_results": {"notes_with_values_in_HSE06_unless_they_name_another_method": ["O_i(-1) is never the lowest charge (a negative U), by at least 0.43 eV: 0 and -2 are equal at 2.47 eV from the valence band's edge."]}, "run_times": ["HSE06 relaxation and search for lower electronic states in our DFT code, 3 runs (161 atoms): 24 to 40 s each on one H200.", "HSE06 in our DFT code: both charges' relaxations, the points of both curves, and the searches for lower electronic states (161 atoms): 251 s on one H200.", "HSE06 relaxation of the perfect supercell, and band edges in the primitive cell, in our DFT code (160 atoms): 18 s on one H200.", "HSE06 electron–phonon couplings with the band edges in our DFT code (161 atoms): 220 s on one H200.", "DD-r²SCAN in our DFT code: both charges' relaxations, the points of both curves, and the searches for lower electronic states (161 atoms): 275 s on one H200.", "DD-r²SCAN relaxation of the perfect supercell, and band edges in the primitive cell, in our DFT code (160 atoms): 17 s on one H100.", "HISS in our DFT code: both charges' relaxations, the points of both curves, and the searches for lower electronic states (161 atoms): 262 s on one H200.", "HISS relaxation of the perfect supercell, and band edges in the primitive cell, in our DFT code (160 atoms): 38 s on one H200.", "r²SCAN in our DFT code: both charges' relaxations, the points of both curves, and the searches for lower electronic states (161 atoms): 1,141 s on 32 vCPUs (Intel Xeon).", "r²SCAN relaxation of the perfect supercell, and band edges in the primitive cell, in our DFT code (160 atoms): 28 s on 32 vCPUs (AMD EPYC)."]}